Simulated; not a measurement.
{"material": "amorphous La₃₆Si₃₄Al₃₀ oxynitride with 15% N", "nominal_atomic_percent": {"Al": 11.75, "La": 14.1, "N": 9.13, "O": 51.71, "Si": 13.32}, "how_its_cells_were_made": "The learned potential PET-MAD-S 1.6 cooled 6 melts of about 99 atoms (starting temperature 3800 to 4200 K) at 85 to 91 K/ps, with its pressure corrected to DFT's, to 45% of their starting temperature, and then to 300 K in a few ps. VASP, in r²SCAN+rVV10 without spin, then relaxed each glass's atoms and volume at 0 K. Springs kept the hot anions from pairing. So fast a quench leaves more disorder than a real glass has, and the composition may really crystallise or unmix.", "cell": "Number 2 of 6. One cell's values scatter about the glass's.", "atoms_in_the_cell": {"Al": 12, "La": 13, "N": 9, "O": 50, "Si": 13}, "structure": {"method": "A learned potential's quench, last relaxed in r²SCAN+rVV10 by our DFT code.", "cubic_cell_side_angstrom": 11.252, "positions_angstrom": {"Al": [[5.22, 4.25, 5.93], [8.74, 2.0, 10.28], [1.05, 10.56, 10.42], [9.49, 9.56, 5.27], [10.61, 7.31, 3.79], [4.56, 10.12, 6.57], [0.04, 10.56, 6.95], [7.75, 0.11, 6.73], [5.77, 8.89, 2.35], [2.3, 6.27, 4.88], [10.89, 4.14, 0.2], [10.91, 8.27, 0.68]], "La": [[1.64, 1.64, 1.95], [8.04, 3.29, 7.44], [1.95, 9.52, 4.25], [4.71, 8.31, 9.97], [10.52, 1.68, 4.89], [6.0, 2.18, 2.99], [9.44, 9.46, 9.36], [10.67, 5.95, 6.62], [7.94, 6.4, 0.48], [8.7, 10.27, 1.62], [2.8, 1.32, 6.92], [7.51, 6.08, 4.58], [5.37, 4.32, 9.8]], "N": [[6.26, 10.64, 5.96], [1.3, 3.46, 0.28], [0.59, 10.08, 8.73], [5.99, 8.33, 4.22], [0.42, 1.08, 6.95], [4.49, 8.99, 1.12], [10.06, 3.17, 3.04], [3.47, 10.52, 8.02], [8.26, 0.24, 10.7]], "O": [[10.98, 9.95, 0.16], [2.17, 10.46, 2.13], [9.28, 10.2, 6.94], [5.46, 0.55, 10.15], [7.59, 3.27, 9.78], [3.43, 7.52, 4.39], [10.69, 8.31, 2.41], [0.55, 7.19, 10.91], [0.84, 7.18, 4.64], [9.95, 2.06, 8.96], [3.49, 2.33, 10.13], [2.28, 4.77, 4.05], [1.33, 2.77, 8.73], [9.96, 5.68, 3.96], [9.69, 2.7, 0.42], [9.53, 7.85, 5.11], [3.49, 10.87, 5.31], [6.75, 9.58, 9.47], [2.58, 9.8, 10.83], [6.11, 10.61, 3.02], [3.82, 0.55, 0.92], [5.43, 2.63, 0.62], [10.97, 10.45, 5.03], [8.06, 1.43, 2.15], [7.28, 0.7, 8.29], [6.06, 6.41, 10.51], [3.67, 2.71, 3.02], [2.52, 8.0, 8.55], [5.22, 6.01, 5.52], [3.78, 5.86, 8.97], [5.73, 3.88, 7.54], [10.28, 5.09, 10.08], [1.38, 9.35, 6.55], [7.3, 8.26, 1.78], [8.46, 1.5, 5.95], [4.64, 8.35, 6.62], [3.76, 3.28, 5.65], [8.49, 5.4, 6.48], [2.36, 6.05, 6.6], [1.33, 0.99, 10.74], [8.25, 10.11, 4.21], [6.41, 3.76, 4.72], [10.24, 7.26, 8.62], [10.56, 0.76, 2.23], [10.66, 3.54, 6.93], [1.08, 5.8, 8.7], [9.26, 8.16, 0.01], [10.29, 5.32, 1.39], [1.65, 2.18, 4.49], [7.97, 4.98, 2.49]], "Si": [[11.15, 6.4, 9.67], [2.1, 9.51, 8.04], [4.59, 1.5, 11.1], [4.83, 7.58, 5.23], [6.61, 9.97, 4.47], [3.32, 10.16, 0.99], [11.17, 2.34, 7.94], [2.84, 3.29, 4.28], [2.52, 6.39, 8.17], [6.91, 11.19, 9.7], [9.59, 4.71, 2.71], [1.8, 2.49, 10.29], [9.55, 2.02, 1.94]]}}, "density": {"method": "The volume that VASP's r²SCAN+rVV10 gave after the learned potential's quench.", "known_error": "It was 4% from the measured density (root mean square) in 45 oxide glasses and dense films.", "g_per_cm3": 3.99}, "thermal_conductivity": {"method": "Calculated by the harmonic theory of Allen and Feldman, in r²SCAN+rVV10 without spin, by our plane-wave PAW DFT code. That relaxed the cell's atoms again at its volume, to 0.003 eV/Å, and found its force constants by perturbation theory, at 500 eV and Γ. They were interpolated to 4×4×4 wavevectors, with the long-ranged forces of the Born charges. A mode's diffusivity sums its couplings to the others by the heat flux, and we gave that sum's delta function a Gaussian's standard deviation of 1.3 meV, which is four spacings of the lower half of the modes. The modes have Bose–Einstein statistics, and the structure is frozen at every temperature. Anharmonicity, the long free paths of sound waves, any electrons' heat and a film's interfaces are left out.", "known_error": "It usually reads low, and it failed its check on films. For about 55 bulk oxide glasses at room temperature, it gave a median 0.8 of the measured value, and 0.65 to 1.1 for eight in ten. About a quarter of those were measured as diffusivities, which we multiplied by our own heat capacities. For 19 oxide and nitride films the median was 0.8 too, but that range was 0.5 to 1.6, and it predicted the changes between one laboratory's films no better than assuming none. In–Zn and In–Ga–Zn oxides read 0.45 to 0.75, and no oxide of Hf or Zr could be checked. Other temperatures are nearly unchecked, and the cold values can be much lower still, as Si₃N₄'s was at 100 K.", "at_300_k_w_per_m_k": 0.683, "along_x_y_and_z_at_300_k_w_per_m_k": [0.773, 0.614, 0.662], "by_temperature_w_per_m_k": {"100 K": 0.34, "150 K": 0.472, "200 K": 0.566, "250 K": 0.634, "300 K": 0.683, "400 K": 0.748, "500 K": 0.786, "600 K": 0.81}}, "dielectric_response": {"method": "Perturbation theory in r²SCAN+rVV10 by our DFT code, on a shifted 2×2×2 mesh, with the ions' part from the harmonic modes at Γ. One soft mode can dominate that part in a cell.", "known_error": "These weren't themselves checked against measurements. In 356 oxide cells both constants were a median 2% above those of a method in VASP, whose static constant erred by about 25% against measured oxides. That one was 1.6 to 1.8 times too high for five of nine films with much La or Zr, and only 0.4 to 0.6 of the four highest measured constants, those of Nb₂O₅, SrTa₂O₆, LaLuO₃ and a bismuth borate.", "electronic_dielectric_constant": 3.19, "static_dielectric_constant": 11.1, "mean_born_charges_e": {"Al": 2.63, "La": 3.92, "N": -2.29, "O": -2.03, "Si": 3.04}}, "run_times": ["r²SCAN+rVV10 relaxation, perturbation theory with a field and Allen–Feldman sums in our DFT code (97 atoms): 443 s on 16 vCPUs (AMD EPYC)."]}